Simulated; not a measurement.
{"formula": "Ti4Ga5Sn", "space_group": "P4/m", "property": "plasma frequency and Fermi velocity", "method": {"name": "r²SCAN", "program": "The DFT code and BoltzTraP2 26.3.1", "known_error": "In our tests on 28 metals, its plasma frequencies missed the measured ones by 13% in the median and were mostly too high, most of all in the magnets Fe and FeSn, at 1.7 and 2.6 times the measured."}, "notes": ["BoltzTraP2 interpolated the bands from 482 irreducible k-points. The sums over the Fermi surface are at 300 K, without spin–orbit coupling. The plasma frequency is Drude's, unscreened. All electrons are taken to have one mean free path λ, which isn't calculated. Correlations that make electrons heavier are left out."], "structure": {"cell": {"a": 6.362, "c": 4.01}, "sites": [["Ti", "4j", 0.1895, 0.3661, 0], ["Ga", "1a", 0, 0, 0], ["Ga", "4k", 0.0953, 0.6863, 0.5], ["Sn", "1d", 0.5, 0.5, 0.5]], "relaxed_in": "r²SCAN", "starting_structure": "a calculated one, made by putting other elements into a structure from the Materials Project or the Crystallography Open Database and relaxing it with the learned potential PET-OMat"}, "values": {"plasma_frequency_eV": 2.97, "rms_fermi_velocity_1e5_m_per_s": 3.83, "resistivity_times_mean_free_path_1e-16_ohm_m2": 23.9, "lowest_plasma_frequency_eV": 2.5, "highest_plasma_frequency_eV": 3.17, "resistivity_times_mean_free_path_along_best_axis_1e-16_ohm_m2": 21.7, "resistivity_times_mean_free_path_along_worst_axis_1e-16_ohm_m2": 29.7}, "ground_state": {"method": "r²SCAN", "program": "dft", "energy_above_hull_meV_per_atom": 33, "magnetic_order": "none"}, "notes_on_the_results": {"notes": ["The plasma frequency is 3.17 eV in the ab plane and 2.50 along c, with a root mean square of 2.97. On their own k-mesh, these sums have 0.37 states per eV and atom at the Fermi level.", "The resistivity times λ is 21.7 × 10⁻¹⁶ Ω m² in the ab plane and 29.7 along c, with a harmonic mean of 23.9."]}, "run_times": {"this_property": ["r²SCAN single point with band energies (10 atoms, 252 k-points, bands at 71 k-points): 15 s on 4 vCPUs (AMD EPYC).", "r²SCAN single point with band energies, 4 runs (10 atoms, 252 k-points): from 9 s (bands at 188 k-points) to 15 s (bands at 482 k-points) on 16 vCPUs (AMD EPYC), summing to 48 s.", "BoltzTraP2, band interpolation and Boltzmann transport, 3 runs (10 atoms, 5 bands): from 3 s (71 irreducible k-points) to 4 s (482 irreducible k-points) on 4 vCPUs (AMD EPYC), summing to 11 s.", "Together these used 15 vCPU-minutes."]}}